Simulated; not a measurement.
{"material": "GaN with Mg on 12.5% of the cation sites and Ti on 12.5% of the cation sites, stress-free", "series": ["GaN with n Mg on cation sites and n Ti on cation sites, in a cell of 48 formula units, stress-free: the number n changes", "GaN with 6 X on cation sites and 6 Ti on cation sites, in a cell of 48 formula units, stress-free: the element X changes", "GaN with 6 Mg on cation sites and 6 X on cation sites, in a cell of 48 formula units, stress-free: the element X changes"], "method": "Plane-wave PAW DFT in our DFT code, with static nuclei, in a neutral periodic cell of 48 formula units, Ga36Mg6Ti6N48. Structures were searched with the learned potential PET-MAD, which also proposed the steps, and relaxed on r²SCAN+rVV10's forces at the k-point (¼, ¼, ¼). Values in r²SCAN, PBEsol and LDA are each relaxed again in that functional, on its own lattice, and HSE06's are single points on the r²SCAN+rVV10 structures. Energies, gaps and charges are taken on four k-points that include Γ, after a search for lower electronic states, which also tries spin in the main method, and in the others if the gap is narrow. A gap is between the last filled and the first empty level there, a defect's included. The smooth cutoff is centred at 570 eV, or 510 eV in HSE06. The cell's size and c/a are free, and it keeps its hexagonal shape. The cations are in one fixed quasi-random arrangement. Coordinations are Hoppe's effective ones, with their weighted bond lengths. The dopants' and vacancies' sites aren't searched again in the reversed state, so it can differ in energy. Uniform reversal is a climbing elastic band on which the columns of atoms along c are held in step. The atoms are otherwise free. A barrier is its top over the starting state. That top wasn't tested for a second unstable direction, so a lower way may lie beside it. The polarisation is half the charge that a reversal moves along c, by Berry phases. Those phases, and the images' and the reversed state's energies, are at (¼, ¼, ¼). The steepest slope is the field along c at which the band's own path would run downhill throughout. Nothing is relaxed in a field, so it only estimates the intrinsic coercive field. Real films switch by nuclei and moving walls, at lower fields. The free path holds no atoms, and its barrier depends on the cell's size. It was searched with PET-MAD, on which its way between the saddles rests. The other methods have only the saddle that is highest in the main one.", "known_errors": ["The checks against measurements give mean differences, for r²SCAN+rVV10 unless another method is named. Our marks were set beforehand. A value's is in brackets, and changes between compositions or stresses have to be within 50% of their size, with 80% going the right way.", "The polarisation, against the remanent one of AlScN, AlBN, AlYN, AlGdN, GaScN and ZnMgO films: 7% off on 15 values (mark 10%); the changes are 37% off; 6 of 6 go the right way. This met our marks.", "The steepest slope of a uniform reversal's energy against its polarisation, in stress-free cells, against alloy films' coercive fields: 4.0 times as large on 9 values (mark 50%). This missed our marks. In clamped AlScN it's 6 times. Films switch by nuclei and moving walls.", "That slope's relative changes, against those of coercive fields: the changes are 39% off; 12 of 14 go the right way. This met our marks.", "Barriers have no measured values. Other dopants weren't checked, nor the effects of vacancies.", "VASP's r²SCAN+rVV10 differs by 1% on 6 barriers (of 228 meV per formula unit on average).", "In undoped crystals, on 24 barriers (of 409 meV per formula unit on average), the differences from the RPA are 3% for r²SCAN+rVV10, 4% for r²SCAN, 8% for PBEsol, 4% for LDA and 2% for HSE06.", "The free path is searched twice, the second time harder, and the lower sound one is kept. ", "Our DFT code warns that the Berry phases' mesh is coarse, but 2×2×4 k-points changed 7 polarisations by 0.2% at most.", "Another quasi-random arrangement of the dopants changed 12 uniform barriers by 4% on average, and 19 meV per formula unit at most."], "starting_state": {"r²SCAN+rVV10": {"a_A": 3.218, "c_A": 5.171, "c_over_a": 1.607, "mean_u": 0.3802, "least_and_most_buckling_of_a_column_A": [0.53, 0.68], "volume_per_cation_site_A3": 23.19, "by_element": {"Ga": {"coordination": 3.9, "bond_A": 1.946, "bader_charge_e": 1.66}, "Ti": {"coordination": 3.9, "bond_A": 1.926, "bader_charge_e": 2.04}, "Mg": {"coordination": 4.0, "bond_A": 2.048, "bader_charge_e": 1.7}, "N": {"coordination": 3.9, "bond_A": 1.953, "bader_charge_e": -1.71}}}, "gap_eV": {"r²SCAN+rVV10": 1.81, "HSE06": 2.69}}, "uniform_reversal": {"by the layered hexagonal structure": {"motion": "Each buckled layer flattens, and buckles the other way.", "barrier_meV_per_formula_unit": {"r²SCAN+rVV10": 292.2, "r²SCAN": 302.2, "PBEsol": 274.2, "LDA": 279.7, "HSE06": 300.7}, "polarisation_uC_per_cm2": {"r²SCAN+rVV10": 129.0, "r²SCAN": 128.6, "PBEsol": 128.7, "LDA": 131.2}, "steepest_slope_as_a_field_there_and_back_MV_per_cm": {"r²SCAN+rVV10": [27.5, 28.4], "r²SCAN": [28.3, 29.0], "PBEsol": [25.8, 26.7], "LDA": [26.1, 27.3]}, "reversed_state's_energy_meV_per_formula_unit": {"r²SCAN+rVV10": -0.4, "r²SCAN": -0.3, "PBEsol": -0.6, "LDA": -0.8}, "r²SCAN+rVV10": {"anions'_mean_travel_against_the_cations_A": 1.24, "effective_charge_of_an_anion_over_that_travel_e": -3.01, "images": {"charge_switched_uC_per_cm2": [0.0, 6.9, 17.3, 33.3, 57.2, 90.3, 130.3, 168.2, 200.7, 224.7, 240.6, 251.1, 258.0], "energy_meV_per_formula_unit": [0.0, 15.7, 56.8, 116.9, 189.9, 260.6, 292.3, 263.2, 194.7, 120.4, 58.4, 15.8, -0.4], "largest_force_left_eV_per_A": 0.05}}, "top": {"r²SCAN+rVV10": {"a_A": 3.358, "c_A": 4.562, "c_over_a": 1.359, "mean_u": 0.5012, "least_and_most_buckling_of_a_column_A": [-0.02, 0.0], "volume_per_cation_site_A3": 22.27, "by_element": {"Ga": {"coordination": 3.8, "bond_A": 1.966, "bader_charge_e": 1.7}, "Ti": {"coordination": 4.2, "bond_A": 1.972, "bader_charge_e": 2.06}, "Mg": {"coordination": 4.4, "bond_A": 2.087, "bader_charge_e": 1.71}, "N": {"coordination": 3.9, "bond_A": 1.979, "bader_charge_e": -1.74}}}, "gap_eV": {"r²SCAN+rVV10": 1.7, "HSE06": 2.59}}}}, "lowest_free_path_found": {"search": "PET-MAD relaxed 10 paths, towards 1 reversed state. The one that was kept, by its r²SCAN+rVV10 top, began as the route by the layered hexagonal structure, taken as a moving front. It has 20 high summits in PET-MAD, of which r²SCAN+rVV10 refined 2.", "barrier_meV_per_formula_unit": {"r²SCAN+rVV10": 86.8, "r²SCAN": 81.7, "PBEsol": 80.2, "LDA": 85.8, "HSE06": 78.4}, "r²SCAN+rVV10": {"barrier_eV_per_cell": 4.17, "barrier_over_the_lowest_uniform_one": 0.3, "columns_at_the_top": {"under a fifth of the way": 9, "on their way": 1, "over four fifths of the way": 14}}, "top": {"r²SCAN+rVV10": {"a_A": 3.23, "c_A": 5.244, "c_over_a": 1.623, "mean_u": 0.5237, "least_and_most_buckling_of_a_column_A": [-0.71, 0.68], "volume_per_cation_site_A3": 23.69, "by_element": {"Ga": {"coordination": 3.9, "bond_A": 1.942, "bader_charge_e": 1.66}, "Ti": {"coordination": 3.9, "bond_A": 1.924, "bader_charge_e": 2.04}, "Mg": {"coordination": 3.9, "bond_A": 2.054, "bader_charge_e": 1.7}, "N": {"coordination": 3.9, "bond_A": 1.95, "bader_charge_e": -1.71}}}, "gap_eV": {"r²SCAN+rVV10": 2.02, "HSE06": 2.94}}}, "changes": {"from": "GaN, stress-free", "the barrier to uniform reversal by the layered hexagonal structure, in meV per formula unit": {"r²SCAN+rVV10": -198.0, "r²SCAN": -193.2, "PBEsol": -193.9, "LDA": -207.3, "HSE06": -189.0, "methods_agree_on_the_sign": "yes"}, "the barrier on the lowest free path found, in meV per formula unit": {"r²SCAN+rVV10": -39.4, "r²SCAN": -38.3, "PBEsol": -38.3, "LDA": -40.8, "HSE06": -38.0, "methods_agree_on_the_sign": "yes"}, "the polarisation that reverses by the layered hexagonal structure, in μC/cm²": {"r²SCAN+rVV10": -5.2, "r²SCAN": -4.9, "PBEsol": -5.0, "LDA": -5.4, "methods_agree_on_the_sign": "yes"}}, "r²SCAN+rVV10_structure_at_the_top_by_the_layered_hexagonal_structure": {"cell_A": [[10.073, 0.0, 0.0], [0.0, 11.632, 0.0], [0.0, 0.0, 9.124]], "fractional_positions": {"Ga": "0.0006 0.9995 0.9719; 0.1679 0.2500 0.9635; 0.0036 0.1660 0.2194; 0.1683 0.4138 0.2158; 0.9966 0.9979 0.4677; 0.1670 0.2489 0.4754; 0.9990 0.1666 0.7198; 0.1594 0.4155 0.7218; 0.9988 0.5001 0.9703; 0.0004 0.6676 0.2225; 0.1692 0.9192 0.2299; 0.9972 0.4994 0.4687; 0.1636 0.7495 0.4779; 0.9967 0.6670 0.7173; 0.1669 0.9183 0.7098; 0.3350 0.1673 0.2268; 0.4974 0.4138 0.2199; 0.5012 0.2500 0.4855; 0.3315 0.5014 0.9507; 0.5036 0.7480 0.9552; 0.4986 0.9193 0.2099; 0.5046 0.7527 0.4845; 0.5008 0.9188 0.7295; 0.8349 0.2494 0.9661; 0.6637 0.1667 0.2159; 0.6663 0.9977 0.4660; 0.8321 0.2464 0.4737; 0.6689 0.1634 0.7252; 0.8358 0.4157 0.7197; 0.6667 0.5004 0.9563; 0.8330 0.7506 0.9698; 0.8331 0.9208 0.2110; 0.6676 0.4991 0.4834; 0.8338 0.7539 0.4697; 0.6750 0.6696 0.7181; 0.8335 0.9199 0.7288", "Ti": "0.1623 0.7527 0.9630; 0.4989 0.2521 0.9544; 0.3346 0.6644 0.2190; 0.3299 0.4989 0.4865; 0.8328 0.4136 0.2200; 0.6666 0.6652 0.2224", "Mg": "0.3322 0.9992 0.9679; 0.3368 0.9988 0.4717; 0.3320 0.1637 0.7121; 0.5025 0.4188 0.7193; 0.3337 0.6714 0.7200; 0.6668 0.9985 0.9741", "N": "0.0012 0.0004 0.2185; 0.1669 0.2507 0.2192; 0.9989 0.1656 0.4662; 0.1629 0.4183 0.4649; 0.0006 0.0021 0.7222; 0.1564 0.2544 0.7205; 0.0000 0.1674 0.9743; 0.1662 0.4202 0.9733; 0.9996 0.4986 0.2204; 0.1694 0.7476 0.2125; 0.9989 0.6650 0.4630; 0.1574 0.9103 0.4665; 0.9968 0.5020 0.7198; 0.1567 0.7514 0.7305; 0.9965 0.6647 0.9781; 0.1571 0.9084 0.9753; 0.3316 0.0022 0.2189; 0.5006 0.2520 0.2128; 0.3349 0.1762 0.4693; 0.5001 0.4195 0.4704; 0.3326 0.9902 0.7216; 0.5099 0.2482 0.7307; 0.3357 0.1772 0.9714; 0.4976 0.4230 0.9697; 0.3326 0.5002 0.2298; 0.5012 0.7438 0.2228; 0.3325 0.6669 0.4625; 0.5083 0.9106 0.4600; 0.3226 0.4982 0.7064; 0.5126 0.7499 0.7189; 0.3346 0.6656 0.9774; 0.5009 0.9050 0.9801; 0.6682 0.0022 0.2234; 0.8346 0.2515 0.2205; 0.6664 0.1675 0.4668; 0.8323 0.4150 0.4614; 0.6682 0.0002 0.7171; 0.8337 0.2514 0.7206; 0.6687 0.1744 0.9753; 0.8330 0.4172 0.9796; 0.6657 0.4970 0.2209; 0.8321 0.7506 0.2219; 0.6696 0.6638 0.4593; 0.8335 0.9164 0.4693; 0.6784 0.5059 0.7199; 0.8362 0.7520 0.7189; 0.6693 0.6638 0.9824; 0.8406 0.9120 0.9714"}}, "run_times": ["one route's r²SCAN+rVV10 relaxations and elastic bands in our DFT code, with starts and steps from PET-MAD (96 atoms): 426 s on 8 vCPUs (AMD EPYC).", "a search for paths with PET-MAD, and its r²SCAN+rVV10 saddles in our DFT code, 2 runs (96 atoms): 2,468 to 4,456 s each on 16 vCPUs (AMD EPYC).", "r²SCAN+rVV10 single points in our DFT code, with a search for lower electronic states and Bader charges (96 atoms): 1,161 s on 16 vCPUs (Intel Xeon).", "the phases, bands and saddle relaxed again in r²SCAN, in our DFT code, with steps from PET-MAD (96 atoms): 508 s on 8 vCPUs (AMD EPYC).", "r²SCAN single points in our DFT code, with a search for lower electronic states (96 atoms): 143 s on 16 vCPUs (AMD EPYC).", "the phases, bands and saddle relaxed again in PBEsol, in our DFT code, with steps from PET-MAD (96 atoms): 575 s on 8 vCPUs (AMD EPYC).", "PBEsol single points in our DFT code, with a search for lower electronic states (96 atoms): 61 s on 16 vCPUs (Intel Xeon).", "the phases, bands and saddle relaxed again in LDA, in our DFT code, with steps from PET-MAD (96 atoms): 420 s on 8 vCPUs (AMD EPYC).", "LDA single points in our DFT code, with a search for lower electronic states (96 atoms): 56 s on 16 vCPUs (AMD EPYC).", "HSE06 single points in our DFT code, with a search for lower electronic states (96 atoms): 2,618 s on 16 vCPUs (Intel Xeon Platinum 8488C).", "r²SCAN+rVV10 single points in our DFT code, with a search for lower electronic states and Berry phases (96 atoms): 274 s on 16 vCPUs (AMD EPYC).", "r²SCAN single points in our DFT code, with a search for lower electronic states and Berry phases (96 atoms): 817 s on 16 vCPUs (Intel Xeon).", "PBEsol single points in our DFT code, with a search for lower electronic states and Berry phases (96 atoms): 114 s on 16 vCPUs (Intel Xeon).", "LDA single points in our DFT code, with a search for lower electronic states and Berry phases (96 atoms): 112 s on 16 vCPUs (AMD EPYC)."]}